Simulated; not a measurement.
{"formula": "BaCu(SeO3)2", "space_group": "P2_1/c", "property": "magnetic ground state among collinear orders", "method": {"name": "r²SCAN", "program": "dft", "known_error": "On insulators without a U in our tests, it told rightly whether a magnet has a net moment or is an antiferromagnet in 124 of 135, missed measured ordered moments by 0.4 μB on average, and gave an order to 9 of 22 that really have none. Its competing phases and elements may have used any of our builds. Put on one zero, their energies agreed within 0.13 meV per atom in nine of ten, but about one magnetic run in fifty ended in another state."}, "notes": ["The moments are spins alone, and a site's is that within a sphere whose radius is about 0.4 of its atom's shortest bond.", "A label such as O1 counts that element's sites, in the structure's order.", "A real form can lie above another if it is made at high pressure or temperature. DFT can also misrank two forms, as r²SCAN puts rutile above anatase, and hcp Co above bcc.", "r²SCAN binds monovalent Cu in oxides too weakly against divalent Cu and the metal, by about 0.1 eV for each Cu atom in our test against measurement. So it makes Cu₂O unstable against CuO and Cu, though the real one is stable."], "caution": "Some of these results are doubtful; see the notes after them.", "values": {"magnetic_order": "ferromagnetic", "kind_of_order_is_decided_in_this_method": false, "net_moment_μB_per_formula_unit": 1.0, "magnetisation_T": 0.074, "site_moments_μB": {"Cu": 0.67, "O1": 0.06, "O2": 0.06, "O4": 0.07, "O5": 0.07}, "list_of_orders": [{"order": "spins opposed in all of the Cu–Cu pairs at 4.62 Å, none at 4.90 Å and none at 5.43 Å", "energy_meV_per_magnetic_atom": 0.0}, {"order": "parallel spins", "energy_meV_per_magnetic_atom": 0}, {"order": "spins opposed in all of the Cu–Cu pairs at 4.62 Å, none at 4.90 Å and half at 5.43 Å", "energy_meV_per_magnetic_atom": 0.4}, {"order": "spins opposed in none of the Cu–Cu pairs at 4.62 Å, none at 4.90 Å and half at 5.43 Å", "energy_meV_per_magnetic_atom": 0.5}]}, "structure": {"cell": {"a": 5.301, "b": 13.246, "c": 8.914, "beta": 89.95}, "sites": [["Ba", "4e", 0.2295, 0.201, 0.3089], ["Cu", "4e", 0.2265, 0.6332, 0.9011], ["Se", "4e", 0.2656, 0.6381, 0.5357], ["Se", "4e", 0.3118, 0.0091, 0.7096], ["O", "4e", 0.0849, 0.7294, 0.4515], ["O", "4e", 0.2055, 0.593, 0.1096], ["O", "4e", 0.2162, 0.1148, 0.6232], ["O", "4e", 0.2842, 0.6953, 0.7088], ["O", "4e", 0.3705, 0.5048, 0.8306], ["O", "4e", 0.4431, 0.1607, 0.0287]], "relaxed_in": "r²SCAN", "starting_structure": "a calculated one from the Materials Project"}, "ground_state": {"method": "r²SCAN", "program": "dft", "energy_above_hull_meV_per_atom": 6}, "notes_on_the_results": {"notes": ["By their coarse meshes of k-points, the list's energies can be several meV off.", "The lowest orders that were compared lie within 1 meV per magnetic atom of each other, so in this method the crystal would order only below about 10 K, if at all, unless other pairs of spins couple more strongly.", "The crystal lies 6 meV per atom above another structure of this formula, a measured one (COD 1529833) in space group C2/c.", "The magnetic order is undecided, since the lowest states are too close to rank with confidence. One of them has opposed spins and no net moment, and the values are for another.", "This is the lowest state found from 14 collinear starts. The list's distances and energies, per Cu, are from rougher runs with fewer k-points, on the structure relaxed from parallel spins. With the full k-points, and relaxed only where that promised a gain, the best other state lies within 0.1 meV per Cu of it. In the rougher runs, an opposed order at +2.0 meV per Cu has a gap in r²SCAN that is 0.14 eV wider than parallel spins'. The list leaves out further states, from +0.9 up.", "Without a U, the gap in r²SCAN of a compound with moments on an open d shell can be several times too narrow."]}}